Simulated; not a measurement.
{"formula": "Co4Ni7Ir", "space_group": "P-1", "property": "plasma frequency and Fermi velocity", "method": {"name": "r²SCAN", "program": "The DFT code and BoltzTraP2 26.3.1", "known_error": "In our tests on 28 metals, its plasma frequencies missed the measured ones by 13% in the median and were mostly too high, most of all in the magnets Fe and FeSn, at 1.7 and 2.6 times the measured."}, "notes": ["BoltzTraP2 interpolated the bands from 14722 irreducible k-points. The sums over the Fermi surface are at 300 K, without spin–orbit coupling. The plasma frequency is Drude's, unscreened. All electrons are taken to have one mean free path λ, which isn't calculated. Correlations that make electrons heavier are left out.", "These are the figures of the magnetic order that is given, and can change much with that order.", "The remaining notes are on the crystal's structure and ground state.", "r²SCAN puts the magnetic metals Cr, Fe and Co too low in energy beside many of their compounds, so one that has been made can seem unstable, most of all where that element is among its competing phases.", "r²SCAN can give a metal moments that are too large, or that the real one lacks, and can choose the wrong order."], "structure": {"cell": {"a": 4.276, "b": 5.049, "c": 6.523, "alpha": 79.08, "beta": 72.69, "gamma": 89.77}, "sites": [["Co", "2i", 0.0043, 0.6685, 0.3388], ["Co", "2i", 0.4994, 0.9158, 0.3379], ["Ni", "1a", 0, 0, 0], ["Ni", "2i", 0.0002, 0.8382, 0.6644], ["Ni", "2i", 0.5001, 0.4159, 0.3373], ["Ni", "2i", 0.4994, 0.7558, 0.9993], ["Ir", "1c", 0, 0.5, 0]], "relaxed_in": "r²SCAN", "starting_structure": "a calculated one from the Alexandria database"}, "values": {"plasma_frequency_eV": 4.69, "rms_fermi_velocity_1e5_m_per_s": 3.27, "resistivity_times_mean_free_path_1e-16_ohm_m2": 9.42, "lowest_plasma_frequency_eV": 4.48, "highest_plasma_frequency_eV": 4.98, "resistivity_times_mean_free_path_along_best_axis_1e-16_ohm_m2": 8.18, "resistivity_times_mean_free_path_along_worst_axis_1e-16_ohm_m2": 10.6, "spin_polarisation_of_current_percent": 48}, "ground_state": {"method": "r²SCAN", "program": "dft", "energy_above_hull_meV_per_atom": 16, "magnetic_order": "ferromagnetic"}, "notes_on_the_results": {"notes": ["The plasma frequency is 4.98 eV at 16° from the normal to the ac plane, 4.59 at 17° from [101] and 4.48 at 18° from [10−1], with a root mean square of 4.69.", "The resistivity times λ is 8.18 × 10⁻¹⁶ Ω m² at 2° from b, 9.81 at 13° from a and 10.6 at 13° from the normal to the ab plane, with a harmonic mean of 9.42.", "The mean plasma frequency is 4.04 eV for the majority spin and 2.38 eV for the minority spin, which add in squares. In these sums the two spins have 0.17 and 0.70 states per eV and atom, with root-mean-square velocities of 6.43 and 1.85 × 10⁵ m/s. With one relaxation time, the current's spin polarisation is 48%, in favour of the majority spin."]}, "run_times": {"this_property": ["r²SCAN single point with band energies, 82 runs (12 atoms, 700 k-points, spin-polarised): from 46 s (bands at 293 k-points) to 1.7 min (bands at 322 k-points) on 16 vCPUs (AMD EPYC), summing to 96 min.", "BoltzTraP2, band interpolation and Boltzmann transport, 3 runs (12 atoms, 20 bands): from 17 s (298 irreducible k-points) to 48 s (2,342 irreducible k-points) on 4 vCPUs (AMD EPYC), summing to 91 s.", "BoltzTraP2, band interpolation and Boltzmann transport, 2 runs (12 atoms, 20 bands): 2.1 min (6,752 irreducible k-points) and 7.7 min (14,722 irreducible k-points) on 32 vCPUs (AMD EPYC).", "Together these used 31 vCPU-hours."]}}